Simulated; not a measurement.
{"material": "amorphous Al₀.₇Zr₀.₃O₁.₆₅ on GaN", "family": "amorphous insulators on GaN and silicon carbide", "design": {"channel": "GaN", "host": "Al", "guest": "Zr", "share": 0.3, "nitrogen": 0}, "what": "one periodic stack of amorphous Al₀.₇Zr₀.₃O₁.₆₅ and GaN(0001), with two interfaces", "formula": "Al32Ga120Zr14H18N120O85", "method": "Quenched from the melt with the learned potential PET-MAD, and partly relaxed in r²SCAN with the channel's inner planes held. The barriers use this stack's line-up, HSE06 edges for the channel, and dielectric-dependent PBE0 edges for the vibrating glass. The channel is two mirrored halves, whose backs are capped with hydrogen and face each other across a gap.", "check_against_measurements": {"summary": "Barriers for holes were compared with 18 photoemission values from three groups, mostly of simple oxides on GaN. A change of insulator within one group's values was 0.63 eV off, against 1.03 eV for predicting no change, but among the metal oxides alone it was hardly better than predicting no change. Barriers for electrons failed the same check (1.6 eV off, no better than no change), and oxynitrides, the interface's own dipole and the other properties are unchecked.", "properties": {"barrier for holes": {"bar": "missed, with an error in a change of 0.63 eV, where 0.5 was allowed and predicting no change gives 1.03", "least_change_taken_as_resolved": "0.65 eV"}}, "failed": {"barrier for electrons": "an error in a change of 1.63 eV, against a bar of 0.50 and 1.60 for predicting no change"}}, "caveats": ["The hybrid's gaps of these glasses can miss those of real films by about 2 eV either way. Silica's is 9.9 eV against a measured 8.9 (Afanas'ev and Stesmans, 2000), and MgO's barriers on GaN are 2.3 eV for holes and 0.1 for electrons, against a measured 1.2 and 2.8 (Supardan and colleagues, 2019)."], "caution": "Some of these results are doubtful; see the notes after them.", "against_photoemission": "This very pair wasn't compared. In the check's Al₂O₃ on GaN, the insulator's conduction edge over the channel's valence edge is 0.13 eV above the median of 3 series of measurements (whose values span 0.8 eV), and the barrier for holes is within 0.1 eV of the median of 2 series of measurements (whose values span 0.8 eV). This design may miss by another amount.", "quench_ps": 13.8, "barriers_ev": {"electrons": 2.547, "holes": 1.166}, "r2scan_gap_at_one_k_point_ev": 2.178, "largest_force_left_ev_angstrom": 0.118, "structure_from_learned_potential": {"lattice_angstrom": [[9.567, 5.524, 0.0], [-9.567, 5.524, 0.0], [0.0, 0.0, 45.906]], "sites_fractional": [["Ga", 0.995, 0.4981, 0.6127], ["Ga", 0.1633, 0.8285, 0.609], ["Ga", 0.9946, 0.9906, 0.609], ["Ga", 0.1632, 0.3225, 0.6102], ["Ga", 0.3212, 0.6583, 0.6116], ["Ga", 0.3283, 0.1584, 0.6118], ["Ga", 0.4966, 0.4993, 0.6101], ["Ga", 0.6571, 0.8253, 0.6097], ["Ga", 0.4901, 0.9933, 0.6105], ["Ga", 0.6617, 0.3346, 0.6128], ["Ga", 0.8276, 0.6635, 0.611], ["Ga", 0.827, 0.1578, 0.613], ["N", 0.1592, 0.6607, 0.5964], ["N", 0.3285, 0.9958, 0.5959], ["N", 0.1615, 0.157, 0.5965], ["N", 0.3264, 0.4941, 0.5966], ["N", 0.4892, 0.8261, 0.5969], ["N", 0.4929, 0.3287, 0.598], ["N", 0.6633, 0.6626, 0.5962], ["N", 0.828, 0.9941, 0.597], ["N", 0.6624, 0.1643, 0.5994], ["N", 0.8284, 0.4965, 0.5973], ["N", 0.9952, 0.8265, 0.5962], ["N", 0.9947, 0.3274, 0.5997], ["Ga", 0.1659, 0.6655, 0.5544], ["Ga", 0.3329, 0.9999, 0.5541], ["Ga", 0.1668, 0.1657, 0.5543], ["Ga", 0.3327, 0.4998, 0.5545], ["Ga", 0.498, 0.8321, 0.5546], ["Ga", 0.4993, 0.3326, 0.5551], ["Ga", 0.6667, 0.6661, 0.5541], ["Ga", 0.8327, 0.9997, 0.5545], ["Ga", 0.6665, 0.167, 0.5556], ["Ga", 0.8329, 0.4996, 0.555], ["Ga", 0.9993, 0.8321, 0.554], ["Ga", 0.9992, 0.3329, 0.5556], ["N", 0.0, 0.5, 0.5407], ["N", 0.1667, 0.8333, 0.5407], ["N", 0.0, 0.0, 0.5407], ["N", 0.1667, 0.3333, 0.5407], ["N", 0.3333, 0.6667, 0.5407], ["N", 0.3333, 0.1667, 0.5407], ["N", 0.5, 0.5, 0.5407], ["N", 0.6667, 0.8333, 0.5407], ["N", 0.5, 0.0, 0.5407], ["N", 0.6667, 0.3333, 0.5407], ["N", 0.8333, 0.6667, 0.5407], ["N", 0.8333, 0.1667, 0.5407], ["Ga", 0.0, 0.5, 0.498], ["Ga", 0.1667, 0.8333, 0.498], ["Ga", 0.0, 0.0, 0.498], ["Ga", 0.1667, 0.3333, 0.498], ["Ga", 0.3333, 0.6667, 0.498], ["Ga", 0.3333, 0.1667, 0.498], ["Ga", 0.5, 0.5, 0.498], ["Ga", 0.6667, 0.8333, 0.498], ["Ga", 0.5, 0.0, 0.498], ["Ga", 0.6667, 0.3333, 0.498], ["Ga", 0.8333, 0.6667, 0.498], ["Ga", 0.8333, 0.1667, 0.498], ["N", 0.1667, 0.6667, 0.4841], ["N", 0.3333, 1.0, 0.4841], ["N", 0.1667, 0.1667, 0.4841], ["N", 0.3333, 0.5, 0.4841], ["N", 0.5, 0.8333, 0.4841], ["N", 0.5, 0.3333, 0.4841], ["N", 0.6667, 0.6667, 0.4841], ["N", 0.8333, 1.0, 0.4841], ["N", 0.6667, 0.1667, 0.4841], ["N", 0.8333, 0.5, 0.4841], ["N", 0.0, 0.8333, 0.4841], ["N", 1.0, 0.3333, 0.4841], ["Ga", 0.1667, 0.6667, 0.4415], ["Ga", 0.3333, 1.0, 0.4415], ["Ga", 0.1667, 0.1667, 0.4415], ["Ga", 0.3333, 0.5, 0.4415], ["Ga", 0.5, 0.8333, 0.4415], ["Ga", 0.5, 0.3333, 0.4415], ["Ga", 0.6667, 0.6667, 0.4415], ["Ga", 0.8333, 1.0, 0.4415], ["Ga", 0.6667, 0.1667, 0.4415], ["Ga", 0.8333, 0.5, 0.4415], ["Ga", 0.0, 0.8333, 0.4415], ["Ga", 1.0, 0.3333, 0.4415], ["N", 0.0, 0.5, 0.4275], ["N", 0.1667, 0.8333, 0.4275], ["N", 0.0, 0.0, 0.4275], ["N", 0.1667, 0.3333, 0.4275], ["N", 0.3333, 0.6667, 0.4275], ["N", 0.3333, 0.1667, 0.4275], ["N", 0.5, 0.5, 0.4275], ["N", 0.6667, 0.8333, 0.4275], ["N", 0.5, 0.0, 0.4275], ["N", 0.6667, 0.3333, 0.4275], ["N", 0.8333, 0.6667, 0.4275], ["N", 0.8333, 0.1667, 0.4275], ["Ga", 0.0, 0.5, 0.3849], ["Ga", 0.1667, 0.8333, 0.3849], ["Ga", 0.0, 0.0, 0.3849], ["Ga", 0.1667, 0.3333, 0.3849], ["Ga", 0.3333, 0.6667, 0.3849], ["Ga", 0.3333, 0.1667, 0.3849], ["Ga", 0.5, 0.5, 0.3849], ["Ga", 0.6667, 0.8333, 0.3849], ["Ga", 0.5, 0.0, 0.3849], ["Ga", 0.6667, 0.3333, 0.3849], ["Ga", 0.8333, 0.6667, 0.3849], ["Ga", 0.8333, 0.1667, 0.3849], ["N", 0.1667, 0.6667, 0.3709], ["N", 0.3333, 1.0, 0.3709], ["N", 0.1667, 0.1667, 0.3709], ["N", 0.3333, 0.5, 0.3709], ["N", 0.5, 0.8333, 0.3709], ["N", 0.5, 0.3333, 0.3709], ["N", 0.6667, 0.6667, 0.3709], ["N", 0.8333, 1.0, 0.3709], ["N", 0.6667, 0.1667, 0.3709], ["N", 0.8333, 0.5, 0.3709], ["N", 0.0, 0.8333, 0.3709], ["N", 1.0, 0.3333, 0.3709], ["H", 0.3333, 1.0, 0.3487], ["H", 0.1667, 0.1667, 0.3487], ["H", 0.3333, 0.5, 0.3487], ["H", 0.5, 0.8333, 0.3487], ["H", 0.6667, 0.6667, 0.3487], ["H", 0.6667, 0.1667, 0.3487], ["H", 0.8333, 0.5, 0.3487], ["H", 0.0, 0.8333, 0.3487], ["H", 1.0, 0.3333, 0.3487], ["Ga", 0.0062, 0.505, 0.9991], ["Ga", 0.1774, 0.8386, 0.9986], ["Ga", 0.0095, 0.0062, 0.001], ["Ga", 0.1707, 0.3389, 0.0011], ["Ga", 0.3396, 0.6777, 0.0005], ["Ga", 0.3385, 0.174, 0.0002], ["Ga", 0.5064, 0.5068, 0.9991], ["Ga", 0.6755, 0.8423, 0.0015], ["Ga", 0.5084, 0.0139, 0.0021], ["Ga", 0.6684, 0.3385, 0.0004], ["Ga", 0.839, 0.6712, 0.001], ["Ga", 0.8386, 0.1758, 0.0015], ["N", 0.1702, 0.6692, 0.0142], ["N", 0.3385, 0.0088, 0.0145], ["N", 0.1726, 0.1727, 0.0143], ["N", 0.3392, 0.5071, 0.0129], ["N", 0.5103, 0.8457, 0.0147], ["N", 0.5023, 0.3406, 0.0144], ["N", 0.6721, 0.6734, 0.0144], ["N", 0.8413, 0.0081, 0.0138], ["N", 0.6743, 0.1773, 0.0152], ["N", 0.8381, 0.5039, 0.0132], ["N", 0.0079, 0.8369, 0.0135], ["N", 0.0053, 0.3399, 0.0147], ["Ga", 0.1668, 0.6668, 0.0564], ["Ga", 0.3333, 0.0008, 0.0566], ["Ga", 0.1678, 0.1675, 0.0568], ["Ga", 0.3346, 0.5011, 0.0561], ["Ga", 0.5013, 0.8349, 0.0569], ["Ga", 0.5, 0.3342, 0.0566], ["Ga", 0.667, 0.667, 0.0568], ["Ga", 0.8344, 0.001, 0.0568], ["Ga", 0.6676, 0.1682, 0.0573], ["Ga", 0.8343, 0.5002, 0.0562], ["Ga", 0.0016, 0.8335, 0.0563], ["Ga", 0.0009, 0.3347, 0.0568], ["N", 0.0, 0.5, 0.0705], ["N", 0.1667, 0.8333, 0.0705], ["N", 0.0, 0.0, 0.0705], ["N", 0.1667, 0.3333, 0.0705], ["N", 0.3333, 0.6667, 0.0705], ["N", 0.3333, 0.1667, 0.0705], ["N", 0.5, 0.5, 0.0705], ["N", 0.6667, 0.8333, 0.0705], ["N", 0.5, 0.0, 0.0705], ["N", 0.6667, 0.3333, 0.0705], ["N", 0.8333, 0.6667, 0.0705], ["N", 0.8333, 0.1667, 0.0705], ["Ga", 0.0, 0.5, 0.1131], ["Ga", 0.1667, 0.8333, 0.1131], ["Ga", 0.0, 0.0, 0.1131], ["Ga", 0.1667, 0.3333, 0.1131], ["Ga", 0.3333, 0.6667, 0.1131], ["Ga", 0.3333, 0.1667, 0.1131], ["Ga", 0.5, 0.5, 0.1131], ["Ga", 0.6667, 0.8333, 0.1131], ["Ga", 0.5, 0.0, 0.1131], ["Ga", 0.6667, 0.3333, 0.1131], ["Ga", 0.8333, 0.6667, 0.1131], ["Ga", 0.8333, 0.1667, 0.1131], ["N", 0.1667, 0.6667, 0.1271], ["N", 0.3333, 1.0, 0.1271], ["N", 0.1667, 0.1667, 0.1271], ["N", 0.3333, 0.5, 0.1271], ["N", 0.5, 0.8333, 0.1271], ["N", 0.5, 0.3333, 0.1271], ["N", 0.6667, 0.6667, 0.1271], ["N", 0.8333, 1.0, 0.1271], ["N", 0.6667, 0.1667, 0.1271], ["N", 0.8333, 0.5, 0.1271], ["N", 0.0, 0.8333, 0.1271], ["N", 1.0, 0.3333, 0.1271], ["Ga", 0.1667, 0.6667, 0.1697], ["Ga", 0.3333, 1.0, 0.1697], ["Ga", 0.1667, 0.1667, 0.1697], ["Ga", 0.3333, 0.5, 0.1697], ["Ga", 0.5, 0.8333, 0.1697], ["Ga", 0.5, 0.3333, 0.1697], ["Ga", 0.6667, 0.6667, 0.1697], ["Ga", 0.8333, 1.0, 0.1697], ["Ga", 0.6667, 0.1667, 0.1697], ["Ga", 0.8333, 0.5, 0.1697], ["Ga", 0.0, 0.8333, 0.1697], ["Ga", 1.0, 0.3333, 0.1697], ["N", 0.0, 0.5, 0.1837], ["N", 0.1667, 0.8333, 0.1837], ["N", 0.0, 0.0, 0.1837], ["N", 0.1667, 0.3333, 0.1837], ["N", 0.3333, 0.6667, 0.1837], ["N", 0.3333, 0.1667, 0.1837], ["N", 0.5, 0.5, 0.1837], ["N", 0.6667, 0.8333, 0.1837], ["N", 0.5, 0.0, 0.1837], ["N", 0.6667, 0.3333, 0.1837], ["N", 0.8333, 0.6667, 0.1837], ["N", 0.8333, 0.1667, 0.1837], ["Ga", 0.0, 0.5, 0.2263], ["Ga", 0.1667, 0.8333, 0.2263], ["Ga", 0.0, 0.0, 0.2263], ["Ga", 0.1667, 0.3333, 0.2263], ["Ga", 0.3333, 0.6667, 0.2263], ["Ga", 0.3333, 0.1667, 0.2263], ["Ga", 0.5, 0.5, 0.2263], ["Ga", 0.6667, 0.8333, 0.2263], ["Ga", 0.5, 0.0, 0.2263], ["Ga", 0.6667, 0.3333, 0.2263], ["Ga", 0.8333, 0.6667, 0.2263], ["Ga", 0.8333, 0.1667, 0.2263], ["N", 0.1667, 0.6667, 0.2402], ["N", 0.3333, 1.0, 0.2402], ["N", 0.1667, 0.1667, 0.2402], ["N", 0.3333, 0.5, 0.2402], ["N", 0.5, 0.8333, 0.2402], ["N", 0.5, 0.3333, 0.2402], ["N", 0.6667, 0.6667, 0.2402], ["N", 0.8333, 1.0, 0.2402], ["N", 0.6667, 0.1667, 0.2402], ["N", 0.8333, 0.5, 0.2402], ["N", 0.0, 0.8333, 0.2402], ["N", 1.0, 0.3333, 0.2402], ["H", 0.3333, 1.0, 0.2625], ["H", 0.1667, 0.1667, 0.2625], ["H", 0.3333, 0.5, 0.2625], ["H", 0.5, 0.8333, 0.2625], ["H", 0.6667, 0.6667, 0.2625], ["H", 0.6667, 0.1667, 0.2625], ["H", 0.8333, 0.5, 0.2625], ["H", 0.0, 0.8333, 0.2625], ["H", 1.0, 0.3333, 0.2625], ["O", 0.336, 0.6011, 0.7464], ["O", 0.2776, 0.7969, 0.694], ["Al", 0.2073, 0.1646, 0.6744], ["O", 0.8649, 0.6976, 0.8577], ["Al", 0.8618, 0.8426, 0.9468], ["Al", 0.6827, 0.5085, 0.941], ["O", 0.2517, 0.8292, 0.8041], ["O", 0.1921, 0.1494, 0.7424], ["O", 0.5248, 0.6597, 0.795], ["O", 0.8127, 0.11, 0.6531], ["Al", 0.1212, 0.6505, 0.6764], ["Al", 0.5037, 0.2889, 0.7726], ["O", 0.4657, 0.9797, 0.6508], ["Al", 0.9964, 0.5481, 0.9235], ["Zr", 0.5254, 0.051, 0.7448], ["O", 0.4681, 0.6519, 0.911], ["Al", 0.0727, 0.4675, 0.7406], ["Zr", 0.5223, 0.8089, 0.8813], ["O", 0.945, 0.1972, 0.7986], ["Al", 0.8767, 0.6979, 0.8957], ["O", 0.13, 0.8633, 0.7583], ["Zr", 0.6007, 0.6738, 0.6841], ["Al", 0.3113, 0.4799, 0.6613], ["O", 0.5939, 0.3477, 0.8046], ["Zr", 0.4853, 0.4936, 0.8909], ["Zr", 0.0777, 0.1701, 0.8197], ["O", 0.4989, 0.7811, 0.6965], ["O", 0.7782, 0.9075, 0.6918], ["O", 0.5188, 0.893, 0.9225], ["Al", 0.5088, 0.7172, 0.7611], ["Al", 0.9947, 0.6856, 0.7699], ["O", 0.8124, 0.4745, 0.9185], ["O", 0.0568, 0.2326, 0.8626], ["O", 0.3187, 0.1257, 0.6516], ["O", 0.6172, 0.5167, 0.6992], ["O", 0.5327, 0.3346, 0.9112], ["O", 0.9828, 0.6821, 0.6909], ["Zr", 0.3166, 0.3805, 0.7325], ["Al", 0.0033, 0.3206, 0.9431], ["O", 0.4426, 0.4, 0.762], ["O", 0.1587, 0.8262, 0.6495], ["O", 0.2023, 0.3061, 0.6498], ["Al", 0.6904, 0.349, 0.8947], ["O", 0.9793, 0.5219, 0.652], ["Al", 0.5414, 0.3128, 0.8396], ["O", 0.2594, 0.5422, 0.8626], ["O", 0.8933, 0.3552, 0.7503], ["O", 0.7129, 0.403, 0.8578], ["O", 0.0056, 0.5426, 0.8458], ["O", 0.8353, 0.6831, 0.6517], ["O", 0.9437, 0.6932, 0.8075], ["O", 0.0115, 0.9935, 0.9606], ["O", 0.0332, 0.704, 0.9078], ["O", 0.1333, 0.5436, 0.7059], ["O", 0.1091, 0.6123, 0.7645], ["Zr", 0.1797, 0.18, 0.9332], ["Al", 0.7917, 0.9117, 0.7305], ["Al", 1.0, 0.845, 0.8323], ["O", 0.7283, 0.9753, 0.8882], ["Zr", 0.6118, 0.9648, 0.6759], ["O", 0.6308, 0.346, 0.9614], ["Zr", 0.1988, 0.691, 0.8425], ["O", 0.2543, 0.3376, 0.8123], ["Al", 0.861, 0.5589, 0.8379], ["O", 0.2601, 0.6017, 0.65], ["O", 0.9415, 0.965, 0.8439], ["O", 0.3672, 0.8449, 0.8698], ["O", 0.8441, 0.5796, 0.7523], ["O", 0.3517, 0.2862, 0.6969], ["O", 0.9574, 0.935, 0.7315], ["Al", 0.3815, 0.8966, 0.9438], ["O", 0.3764, 0.0291, 0.9189], ["O", 0.6671, 0.3785, 0.6518], ["Al", 0.2364, 0.9678, 0.7886], ["O", 0.0523, 0.1559, 0.6932], ["O", 0.6539, 0.0481, 0.7146], ["O", 0.6989, 0.8432, 0.9579], ["O", 0.9987, 0.9763, 0.6505], ["Al", 0.522, 0.696, 0.9468], ["O", 0.8632, 0.0824, 0.7457], ["Zr", 0.5537, 0.3085, 0.6915], ["O", 0.1411, 0.8508, 0.8534], ["Zr", 0.7114, 0.0635, 0.9278], ["O", 0.8247, 0.673, 0.9601], ["O", 0.3929, 0.7233, 0.9625], ["O", 0.6317, 0.8155, 0.6487], ["Zr", 0.9422, 0.0339, 0.8833], ["O", 0.4462, 0.0917, 0.7012], ["O", 0.2235, 0.8369, 0.9614], ["Al", 0.1507, 0.3923, 0.8832], ["O", 0.537, 0.5452, 0.9587], ["O", 0.367, 0.53, 0.6972], ["O", 0.4626, 0.4107, 0.8517], ["O", 0.1517, 0.0681, 0.8963], ["O", 0.0104, 0.483, 0.9591], ["O", 0.6456, 0.7557, 0.738], ["Al", 0.1266, 0.9716, 0.7306], ["O", 0.4833, 0.5319, 0.6491], ["Al", 0.8418, 0.1952, 0.7696], ["Al", 0.2797, 0.7194, 0.7789], ["Zr", 0.2937, 0.9988, 0.8783], ["O", 0.6691, 0.194, 0.9097], ["O", 0.1601, 0.975, 0.6923], ["O", 0.9664, 0.1595, 0.9201], ["Zr", 0.3968, 0.535, 0.824], ["O", 0.4424, 0.8445, 0.7618], ["O", 0.1146, 0.3309, 0.7422], ["O", 0.2714, 0.3578, 0.9056], ["O", 0.4354, 0.1479, 0.8556], ["Al", 0.8372, 0.5298, 0.6712], ["O", 0.8891, 0.8573, 0.9094], ["O", 0.5391, 0.6663, 0.8587], ["O", 0.6881, 0.6025, 0.9077], ["O", 0.339, 0.1886, 0.9586], ["O", 0.0484, 0.4262, 0.9094], ["O", 0.7741, 0.4004, 0.6994], ["Al", 0.91, 0.0452, 0.6712], ["O", 0.3902, 0.1005, 0.7728], ["O", 0.1234, 0.0039, 0.8089], ["O", 0.8381, 0.196, 0.9612], ["O", 0.6648, 0.1229, 0.7745], ["O", 0.1426, 0.312, 0.9611], ["O", 0.5237, 0.0547, 0.962], ["Al", 0.4938, 0.1924, 0.9396], ["Al", 0.3237, 0.668, 0.7091], ["Al", 0.0121, 0.8266, 0.6684], ["O", 0.5995, 0.2894, 0.7406], ["Al", 0.034, 0.1447, 0.7326], ["O", 0.2801, 0.6241, 0.8099], ["Al", 0.317, 0.964, 0.675], ["Al", 0.7824, 0.4189, 0.7374]]}, "structure_after_r2scan": {"lattice_angstrom": [[9.567, 5.524, 0.0], [-9.567, 5.524, 0.0], [0.0, 0.0, 45.906]], "sites_fractional": [["Ga", 0.9944, 0.4993, 0.6144], ["Ga", 0.1636, 0.828, 0.6092], ["Ga", 0.9959, 0.9914, 0.609], ["Ga", 0.165, 0.3223, 0.6105], ["Ga", 0.321, 0.6559, 0.6117], ["Ga", 0.3299, 0.1578, 0.6121], ["Ga", 0.4981, 0.4993, 0.6098], ["Ga", 0.6579, 0.8257, 0.6091], ["Ga", 0.4897, 0.9896, 0.6098], ["Ga", 0.6617, 0.3322, 0.6124], ["Ga", 0.8287, 0.6642, 0.611], ["Ga", 0.8265, 0.1578, 0.6134], ["N", 0.1588, 0.6599, 0.5968], ["N", 0.3286, 0.995, 0.5959], ["N", 0.1631, 0.1568, 0.5966], ["N", 0.3273, 0.4928, 0.5963], ["N", 0.4889, 0.8232, 0.5963], ["N", 0.4935, 0.3281, 0.5979], ["N", 0.6646, 0.663, 0.596], ["N", 0.8297, 0.9953, 0.5971], ["N", 0.662, 0.1621, 0.5991], ["N", 0.8284, 0.4964, 0.5976], ["N", 0.9961, 0.8271, 0.5963], ["N", 0.9956, 0.3283, 0.6005], ["Ga", 0.1657, 0.6653, 0.5548], ["Ga", 0.3327, 0.9998, 0.5541], ["Ga", 0.167, 0.1657, 0.5544], ["Ga", 0.3327, 0.4997, 0.5545], ["Ga", 0.4977, 0.8315, 0.5544], ["Ga", 0.4991, 0.3325, 0.5552], ["Ga", 0.6669, 0.6662, 0.5541], ["Ga", 0.833, 1.0, 0.5546], ["Ga", 0.6665, 0.1666, 0.5556], ["Ga", 0.8332, 0.4998, 0.5553], ["Ga", 0.9994, 0.8322, 0.5542], ["Ga", 0.9993, 0.3334, 0.5561], ["N", 0.0, 0.5, 0.5407], ["N", 0.1667, 0.8333, 0.5407], ["N", 0.0, 0.0, 0.5407], ["N", 0.1667, 0.3333, 0.5407], ["N", 0.3333, 0.6667, 0.5407], ["N", 0.3333, 0.1667, 0.5407], ["N", 0.5, 0.5, 0.5407], ["N", 0.6667, 0.8333, 0.5407], ["N", 0.5, 0.0, 0.5407], ["N", 0.6667, 0.3333, 0.5407], ["N", 0.8333, 0.6667, 0.5407], ["N", 0.8333, 0.1667, 0.5407], ["Ga", 0.0, 0.5, 0.498], ["Ga", 0.1667, 0.8333, 0.498], ["Ga", 0.0, 0.0, 0.498], ["Ga", 0.1667, 0.3333, 0.498], ["Ga", 0.3333, 0.6667, 0.498], ["Ga", 0.3333, 0.1667, 0.498], ["Ga", 0.5, 0.5, 0.498], ["Ga", 0.6667, 0.8333, 0.498], ["Ga", 0.5, 0.0, 0.498], ["Ga", 0.6667, 0.3333, 0.498], ["Ga", 0.8333, 0.6667, 0.498], ["Ga", 0.8333, 0.1667, 0.498], ["N", 0.1667, 0.6667, 0.4841], ["N", 0.3333, 1.0, 0.4841], ["N", 0.1667, 0.1667, 0.4841], ["N", 0.3333, 0.5, 0.4841], ["N", 0.5, 0.8333, 0.4841], ["N", 0.5, 0.3333, 0.4841], ["N", 0.6667, 0.6667, 0.4841], ["N", 0.8333, 1.0, 0.4841], ["N", 0.6667, 0.1667, 0.4841], ["N", 0.8333, 0.5, 0.4841], ["N", 0.0, 0.8333, 0.4841], ["N", 1.0, 0.3333, 0.4841], ["Ga", 0.1667, 0.6667, 0.4415], ["Ga", 0.3333, 1.0, 0.4415], ["Ga", 0.1667, 0.1667, 0.4415], ["Ga", 0.3333, 0.5, 0.4415], ["Ga", 0.5, 0.8333, 0.4415], ["Ga", 0.5, 0.3333, 0.4415], ["Ga", 0.6667, 0.6667, 0.4415], ["Ga", 0.8333, 1.0, 0.4415], ["Ga", 0.6667, 0.1667, 0.4415], ["Ga", 0.8333, 0.5, 0.4415], ["Ga", 0.0, 0.8333, 0.4415], ["Ga", 1.0, 0.3333, 0.4415], ["N", 0.0, 0.5, 0.4275], ["N", 0.1667, 0.8333, 0.4275], ["N", 0.0, 0.0, 0.4275], ["N", 0.1667, 0.3333, 0.4275], ["N", 0.3333, 0.6667, 0.4275], ["N", 0.3333, 0.1667, 0.4275], ["N", 0.5, 0.5, 0.4275], ["N", 0.6667, 0.8333, 0.4275], ["N", 0.5, 0.0, 0.4275], ["N", 0.6667, 0.3333, 0.4275], ["N", 0.8333, 0.6667, 0.4275], ["N", 0.8333, 0.1667, 0.4275], ["Ga", 0.0, 0.5, 0.3849], ["Ga", 0.1667, 0.8333, 0.3849], ["Ga", 0.0, 0.0, 0.3849], ["Ga", 0.1667, 0.3333, 0.3849], ["Ga", 0.3333, 0.6667, 0.3849], ["Ga", 0.3333, 0.1667, 0.3849], ["Ga", 0.5, 0.5, 0.3849], ["Ga", 0.6667, 0.8333, 0.3849], ["Ga", 0.5, 0.0, 0.3849], ["Ga", 0.6667, 0.3333, 0.3849], ["Ga", 0.8333, 0.6667, 0.3849], ["Ga", 0.8333, 0.1667, 0.3849], ["N", 0.1667, 0.6667, 0.3709], ["N", 0.3333, 1.0, 0.3709], ["N", 0.1667, 0.1667, 0.3709], ["N", 0.3333, 0.5, 0.3709], ["N", 0.5, 0.8333, 0.3709], ["N", 0.5, 0.3333, 0.3709], ["N", 0.6667, 0.6667, 0.3709], ["N", 0.8333, 1.0, 0.3709], ["N", 0.6667, 0.1667, 0.3709], ["N", 0.8333, 0.5, 0.3709], ["N", 0.0, 0.8333, 0.3709], ["N", 1.0, 0.3333, 0.3709], ["H", 0.3333, 1.0, 0.3487], ["H", 0.1667, 0.1667, 0.3487], ["H", 0.3333, 0.5, 0.3487], ["H", 0.5, 0.8333, 0.3487], ["H", 0.6667, 0.6667, 0.3487], ["H", 0.6667, 0.1667, 0.3487], ["H", 0.8333, 0.5, 0.3487], ["H", 0.0, 0.8333, 0.3487], ["H", 1.0, 0.3333, 0.3487], ["Ga", 0.006, 0.5042, 0.9986], ["Ga", 0.1777, 0.8385, 0.9985], ["Ga", 0.009, 0.0056, 0.0008], ["Ga", 0.1702, 0.3378, 0.0008], ["Ga", 0.3391, 0.6772, 0.0003], ["Ga", 0.3391, 0.1736, 0.9998], ["Ga", 0.5058, 0.5071, 0.999], ["Ga", 0.675, 0.8418, 0.0011], ["Ga", 0.5085, 0.0135, 0.0021], ["Ga", 0.6687, 0.3389, 0.0], ["Ga", 0.8385, 0.6703, 0.0008], ["Ga", 0.8382, 0.1755, 0.0014], ["N", 0.1699, 0.6685, 0.014], ["N", 0.339, 0.0089, 0.0146], ["N", 0.1729, 0.1721, 0.0141], ["N", 0.3385, 0.5066, 0.0129], ["N", 0.5103, 0.8453, 0.0146], ["N", 0.5026, 0.3409, 0.0142], ["N", 0.6721, 0.6735, 0.0143], ["N", 0.8409, 0.0076, 0.0137], ["N", 0.6744, 0.1778, 0.0152], ["N", 0.8385, 0.5039, 0.0131], ["N", 0.0076, 0.8364, 0.0134], ["N", 0.0054, 0.3396, 0.0146], ["Ga", 0.1666, 0.6666, 0.0562], ["Ga", 0.3333, 0.001, 0.0566], ["Ga", 0.1679, 0.1674, 0.0566], ["Ga", 0.3343, 0.501, 0.056], ["Ga", 0.5014, 0.8349, 0.0569], ["Ga", 0.4999, 0.3342, 0.0564], ["Ga", 0.667, 0.6671, 0.0567], ["Ga", 0.8342, 0.0009, 0.0566], ["Ga", 0.6676, 0.1683, 0.0572], ["Ga", 0.8343, 0.5002, 0.0561], ["Ga", 0.0016, 0.8334, 0.0562], ["Ga", 0.0009, 0.3348, 0.0567], ["N", 0.0, 0.5, 0.0705], ["N", 0.1667, 0.8333, 0.0705], ["N", 0.0, 0.0, 0.0705], ["N", 0.1667, 0.3333, 0.0705], ["N", 0.3333, 0.6667, 0.0705], ["N", 0.3333, 0.1667, 0.0705], ["N", 0.5, 0.5, 0.0705], ["N", 0.6667, 0.8333, 0.0705], ["N", 0.5, 0.0, 0.0705], ["N", 0.6667, 0.3333, 0.0705], ["N", 0.8333, 0.6667, 0.0705], ["N", 0.8333, 0.1667, 0.0705], ["Ga", 0.0, 0.5, 0.1131], ["Ga", 0.1667, 0.8333, 0.1131], ["Ga", 0.0, 0.0, 0.1131], ["Ga", 0.1667, 0.3333, 0.1131], ["Ga", 0.3333, 0.6667, 0.1131], ["Ga", 0.3333, 0.1667, 0.1131], ["Ga", 0.5, 0.5, 0.1131], ["Ga", 0.6667, 0.8333, 0.1131], ["Ga", 0.5, 0.0, 0.1131], ["Ga", 0.6667, 0.3333, 0.1131], ["Ga", 0.8333, 0.6667, 0.1131], ["Ga", 0.8333, 0.1667, 0.1131], ["N", 0.1667, 0.6667, 0.1271], ["N", 0.3333, 1.0, 0.1271], ["N", 0.1667, 0.1667, 0.1271], ["N", 0.3333, 0.5, 0.1271], ["N", 0.5, 0.8333, 0.1271], ["N", 0.5, 0.3333, 0.1271], ["N", 0.6667, 0.6667, 0.1271], ["N", 0.8333, 1.0, 0.1271], ["N", 0.6667, 0.1667, 0.1271], ["N", 0.8333, 0.5, 0.1271], ["N", 0.0, 0.8333, 0.1271], ["N", 1.0, 0.3333, 0.1271], ["Ga", 0.1667, 0.6667, 0.1697], ["Ga", 0.3333, 1.0, 0.1697], ["Ga", 0.1667, 0.1667, 0.1697], ["Ga", 0.3333, 0.5, 0.1697], ["Ga", 0.5, 0.8333, 0.1697], ["Ga", 0.5, 0.3333, 0.1697], ["Ga", 0.6667, 0.6667, 0.1697], ["Ga", 0.8333, 1.0, 0.1697], ["Ga", 0.6667, 0.1667, 0.1697], ["Ga", 0.8333, 0.5, 0.1697], ["Ga", 0.0, 0.8333, 0.1697], ["Ga", 1.0, 0.3333, 0.1697], ["N", 0.0, 0.5, 0.1837], ["N", 0.1667, 0.8333, 0.1837], ["N", 0.0, 0.0, 0.1837], ["N", 0.1667, 0.3333, 0.1837], ["N", 0.3333, 0.6667, 0.1837], ["N", 0.3333, 0.1667, 0.1837], ["N", 0.5, 0.5, 0.1837], ["N", 0.6667, 0.8333, 0.1837], ["N", 0.5, 0.0, 0.1837], ["N", 0.6667, 0.3333, 0.1837], ["N", 0.8333, 0.6667, 0.1837], ["N", 0.8333, 0.1667, 0.1837], ["Ga", 0.0, 0.5, 0.2263], ["Ga", 0.1667, 0.8333, 0.2263], ["Ga", 0.0, 0.0, 0.2263], ["Ga", 0.1667, 0.3333, 0.2263], ["Ga", 0.3333, 0.6667, 0.2263], ["Ga", 0.3333, 0.1667, 0.2263], ["Ga", 0.5, 0.5, 0.2263], ["Ga", 0.6667, 0.8333, 0.2263], ["Ga", 0.5, 0.0, 0.2263], ["Ga", 0.6667, 0.3333, 0.2263], ["Ga", 0.8333, 0.6667, 0.2263], ["Ga", 0.8333, 0.1667, 0.2263], ["N", 0.1667, 0.6667, 0.2402], ["N", 0.3333, 1.0, 0.2402], ["N", 0.1667, 0.1667, 0.2402], ["N", 0.3333, 0.5, 0.2402], ["N", 0.5, 0.8333, 0.2402], ["N", 0.5, 0.3333, 0.2402], ["N", 0.6667, 0.6667, 0.2402], ["N", 0.8333, 1.0, 0.2402], ["N", 0.6667, 0.1667, 0.2402], ["N", 0.8333, 0.5, 0.2402], ["N", 0.0, 0.8333, 0.2402], ["N", 1.0, 0.3333, 0.2402], ["H", 0.3333, 1.0, 0.2625], ["H", 0.1667, 0.1667, 0.2625], ["H", 0.3333, 0.5, 0.2625], ["H", 0.5, 0.8333, 0.2625], ["H", 0.6667, 0.6667, 0.2625], ["H", 0.6667, 0.1667, 0.2625], ["H", 0.8333, 0.5, 0.2625], ["H", 0.0, 0.8333, 0.2625], ["H", 1.0, 0.3333, 0.2625], ["O", 0.333, 0.5982, 0.7459], ["O", 0.2719, 0.7876, 0.6937], ["Al", 0.2124, 0.1608, 0.6748], ["O", 0.8654, 0.6883, 0.8588], ["Al", 0.8612, 0.8397, 0.9467], ["Al", 0.6763, 0.5065, 0.9409], ["O", 0.2462, 0.8177, 0.8029], ["O", 0.1877, 0.1409, 0.7423], ["O", 0.5232, 0.6468, 0.7937], ["O", 0.8104, 0.1118, 0.6536], ["Al", 0.1071, 0.6445, 0.6787], ["Al", 0.4949, 0.2757, 0.7718], ["O", 0.4577, 0.9603, 0.6493], ["Al", 0.0003, 0.5461, 0.9228], ["Zr", 0.5297, 0.0419, 0.7469], ["O", 0.4623, 0.6476, 0.9106], ["Al", 0.0704, 0.461, 0.741], ["Zr", 0.5222, 0.8062, 0.881], ["O", 0.9465, 0.1997, 0.8015], ["Al", 0.8769, 0.6861, 0.8969], ["O", 0.1155, 0.8529, 0.758], ["Zr", 0.6173, 0.6806, 0.682], ["Al", 0.3165, 0.4767, 0.661], ["O", 0.5789, 0.327, 0.8043], ["Zr", 0.4819, 0.4905, 0.8907], ["Zr", 0.0789, 0.1629, 0.82], ["O", 0.4921, 0.7663, 0.6928], ["O", 0.7789, 0.9099, 0.6902], ["O", 0.5211, 0.8897, 0.9227], ["Al", 0.509, 0.7082, 0.76], ["Al", 0.9877, 0.6752, 0.7702], ["O", 0.817, 0.4844, 0.9158], ["O", 0.0572, 0.2233, 0.863], ["O", 0.3237, 0.1206, 0.6519], ["O", 0.6533, 0.5263, 0.6928], ["O", 0.534, 0.3334, 0.9114], ["O", 0.9768, 0.6875, 0.6924], ["Zr", 0.3113, 0.3687, 0.7322], ["Al", 0.003, 0.316, 0.9429], ["O", 0.4448, 0.3942, 0.7603], ["O", 0.1554, 0.8268, 0.6497], ["O", 0.2122, 0.3022, 0.6495], ["Al", 0.69, 0.3471, 0.8943], ["O", 0.9699, 0.5281, 0.6531], ["Al", 0.5346, 0.3027, 0.8397], ["O", 0.2574, 0.5315, 0.8619], ["O", 0.8916, 0.3499, 0.7516], ["O", 0.7092, 0.3933, 0.8571], ["O", 0.0044, 0.5333, 0.8459], ["O", 0.8353, 0.6923, 0.6515], ["O", 0.9379, 0.6827, 0.8079], ["O", 0.0103, 0.9907, 0.9605], ["O", 0.0429, 0.7054, 0.9079], ["O", 0.1267, 0.5362, 0.7061], ["O", 0.1055, 0.6061, 0.7643], ["Zr", 0.1805, 0.1749, 0.9332], ["Al", 0.7746, 0.9224, 0.7294], ["Al", 0.9962, 0.8354, 0.8326], ["O", 0.7291, 0.9729, 0.8884], ["Zr", 0.6053, 0.9603, 0.6768], ["O", 0.6346, 0.3466, 0.9609], ["Zr", 0.1971, 0.6823, 0.8417], ["O", 0.2569, 0.3281, 0.8122], ["Al", 0.8603, 0.551, 0.8385], ["O", 0.2565, 0.5896, 0.6493], ["O", 0.9395, 0.9562, 0.8444], ["O", 0.3632, 0.8349, 0.8697], ["O", 0.8371, 0.569, 0.7526], ["O", 0.3623, 0.2771, 0.6977], ["O", 0.9457, 0.9368, 0.7297], ["Al", 0.3837, 0.8942, 0.944], ["O", 0.3794, 0.0252, 0.9188], ["O", 0.6601, 0.363, 0.6516], ["Al", 0.2287, 0.9553, 0.7877], ["O", 0.0575, 0.16, 0.6934], ["O", 0.6516, 0.0044, 0.7197], ["O", 0.6989, 0.8424, 0.9575], ["O", 0.0049, 0.9832, 0.6507], ["Al", 0.5206, 0.696, 0.946], ["O", 0.8673, 0.0857, 0.7485], ["Zr", 0.5579, 0.2948, 0.6907], ["O", 0.1402, 0.8426, 0.8526], ["Zr", 0.7133, 0.0607, 0.9278], ["O", 0.8219, 0.6699, 0.9599], ["O", 0.3921, 0.7222, 0.9624], ["O", 0.6345, 0.8203, 0.6478], ["Zr", 0.941, 0.0256, 0.8835], ["O", 0.4739, 0.0768, 0.6977], ["O", 0.2257, 0.8375, 0.9615], ["Al", 0.149, 0.3847, 0.8829], ["O", 0.5347, 0.5447, 0.9586], ["O", 0.36, 0.5137, 0.6975], ["O", 0.4648, 0.4082, 0.8518], ["O", 0.1497, 0.0599, 0.8971], ["O", 0.008, 0.4788, 0.9585], ["O", 0.6432, 0.7505, 0.7357], ["Al", 0.111, 0.9605, 0.7304], ["O", 0.4893, 0.5362, 0.6487], ["Al", 0.8445, 0.1955, 0.7723], ["Al", 0.2784, 0.7081, 0.778], ["Zr", 0.2875, 0.9865, 0.8789], ["O", 0.6705, 0.1956, 0.911], ["O", 0.1647, 0.9752, 0.6929], ["O", 0.9639, 0.1534, 0.9202], ["Zr", 0.3963, 0.528, 0.8235], ["O", 0.4456, 0.8378, 0.7632], ["O", 0.1131, 0.3259, 0.7429], ["O", 0.269, 0.3506, 0.9055], ["O", 0.4259, 0.14, 0.8565], ["Al", 0.82, 0.5353, 0.6746], ["O", 0.8887, 0.8487, 0.9095], ["O", 0.5361, 0.6633, 0.8582], ["O", 0.6819, 0.6001, 0.9079], ["O", 0.3413, 0.1854, 0.9584], ["O", 0.0472, 0.4199, 0.9091], ["O", 0.7754, 0.3904, 0.7001], ["Al", 0.9137, 0.0515, 0.6711], ["O", 0.3827, 0.0862, 0.7712], ["O", 0.1191, 0.994, 0.8086], ["O", 0.8385, 0.1927, 0.9613], ["O", 0.666, 0.119, 0.7767], ["O", 0.1424, 0.3088, 0.961], ["O", 0.5264, 0.0525, 0.9621], ["Al", 0.4979, 0.1896, 0.939], ["Al", 0.3198, 0.6565, 0.7075], ["Al", 0.0112, 0.8296, 0.6685], ["O", 0.5959, 0.2762, 0.7405], ["Al", 0.0307, 0.1395, 0.733], ["O", 0.278, 0.6145, 0.8094], ["Al", 0.3165, 0.9545, 0.6738], ["Al", 0.7786, 0.4088, 0.7381]]}, "definitions": "The barrier for holes is the channel's valence edge less the insulator's, and that for electrons is the insulator's conduction edge less the channel's. By our own rule, the glass's valence edge passes over one filled level for every 20 anions, which in oxides usually puts it 0.2 to 0.7 eV under the highest, and with nitrogen can put it further. Its conduction edge passes over up to as many empty levels that are spread over fewer than ten atoms.", "notes_on_the_results": {"known_limit": "Against 12 measured cases on GaN and SiC, ten of this method's conduction edges were within about 0.8 eV, as often high as low. MgO's was about 3 eV too low, and that of an oxide of Al and Ti 1.5 eV too high. So a change in the barrier for electrons between insulators was no better than predicting none. "}, "run_times": ["r²SCAN and HSE06 on the channel's crystal (4 atoms): 11 s on 16 vCPUs (Intel Xeon).", "melt, quench and vibrations of the glass with PET-MAD, 6 runs (114 atoms): 2,028 to 2,134 s each on 4 vCPUs (AMD EPYC).", "r²SCAN relaxation of the glass in the DFT code, 6 runs (114 atoms): 77 to 222 s each on 16 vCPUs (AMD EPYC, Intel Xeon).", "levels of the glass in the DFT code, once with HSE06 and twice with dielectric-dependent PBE0, 6 runs (114 atoms): 200 to 488 s each on 16 vCPUs (AMD EPYC, Intel Xeon).", "melt and quench of the insulator on the channel with PET-MAD, 10 runs (299 atoms): 721 to 2,574 s each on 16 vCPUs (AMD EPYC, Intel Xeon).", "r²SCAN relaxation of the stack in the DFT code, 10 runs (389 atoms): 317 to 561 s each on 16 vCPUs (AMD EPYC, Intel Xeon)."]}